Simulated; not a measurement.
{"formula": "Ba2Gd2O5", "space_group": "P4mm", "property": "magnetic ordering temperature, exchange couplings and magnons", "method": {"name": "r²SCAN fit to collinear orders' energies, with a classical Monte Carlo", "program": "The DFT code and UppASD 6.0.2", "known_error": "Our tests had too few crystals with such spins to give its error."}, "notes": ["The couplings are from the energies of collinear orders, with the relaxed crystal held. 15 runs were made, in cells of up to 18 atoms. The k-meshes have 32 to 75 points.", "The magnons are from linear spin-wave theory without anisotropy.", "The Curie–Weiss temperature is much rougher than an ordering temperature, and can have the wrong sign where couplings compete.", "A coupling's neighbours are the number of such pairs that an atom of its first site has, on average.", "With the same couplings, quantum spins S would have mean-field and Curie–Weiss temperatures (S + 1)/S times as large as these classical ones.", "The model leaves out the spins' dipolar energy, which matters where they order at a few kelvin.", "An element's sites are numbered as they come in the structure.", "The remaining notes are on the crystal's structure and ground state.", "The gap in r²SCAN is typically 20 to 30% too narrow, by our tests.", "r²SCAN can choose the wrong magnetic order, or give one to a crystal that really has none."], "caution": "The crystal's structure or ground state is in some doubt; see the notes after the results.", "structure": {"cell": {"a": 4.452, "c": 8.591}, "sites": [["Ba", "1a", 0, 0, 0], ["Ba", "1a", 0, 0, 0.4594], ["Gd", "1b", 0.5, 0.5, 0.1974], ["Gd", "1b", 0.5, 0.5, 0.6958], ["O", "1b", 0.5, 0.5, 0.9467], ["O", "2c", 0.5, 0, 0.2131], ["O", "2c", 0.5, 0, 0.6284]], "relaxed_in": "r²SCAN", "starting_structure": "a calculated one from the Alexandria database"}, "values": {"neel_temperature_K": 3.2, "mean_field_temperature_K": 7.3, "curie_weiss_temperature_K": -6.8, "model_keeps_the_order": true, "magnon_bandwidth_meV": 0.61, "fastest_magnon_speed_km_per_s": 0.042, "mean_spins_with_what_they_induce_μB": {"Gd1": 7.0, "Gd2": 7.0}, "chief_couplings": [{"pair": "Gd1–Gd2", "distance_Å": 4.28, "neighbours": 1, "spins": "opposed", "J_meV": -0.1}, {"pair": "Gd1–Gd2", "distance_Å": 4.31, "neighbours": 1, "spins": "opposed", "J_meV": -0.96}, {"pair": "Gd1–Gd2", "distance_Å": 6.18, "neighbours": 4, "spins": "parallel", "J_meV": -0.01}, {"pair": "Gd1–Gd2", "distance_Å": 6.2, "neighbours": 4, "spins": "parallel", "J_meV": -0.01}, {"pair": "Gd1–Gd1", "distance_Å": 4.45, "neighbours": 4, "spins": "opposed", "J_meV": 0.06}, {"pair": "Gd2–Gd2", "distance_Å": 4.45, "neighbours": 4, "spins": "opposed", "J_meV": -0.36}]}, "ground_state": {"method": "r²SCAN", "program": "dft", "energy_above_hull_meV_per_atom": 105, "magnetic_order": "antiferromagnetic"}, "notes_on_the_results": {"notes": ["They are fitted to E = −Σ J e·e over pairs of unit vectors, so a positive J favours parallel spins. There are 7 couplings, out to 6.3 Å, which take in those of longer bonds. Of the couplings, 1 is too small to tell from none, and taken as none. The fit misses the energies by 0.01 meV per spin, where those energies span 1.7 meV per spin.", "All of one atom's couplings add up to: Gd1 +0.70, Gd2 +2.41 meV. In such a sum each counts as positive where it favours this order. In the model, parallel spins lie 1.7 meV per spin above this order, with the structure held.", "In the model this order is stable against every small turn, so no spiral, canting or other order lies lower.", "The remaining notes are on the crystal's structure and ground state.", "Another structure of this formula, one built by analogy in space group Pbam, lies 55 meV per atom below the crystal."]}, "run_times": {"this_property": ["r²SCAN single point, 15 runs (spin-polarised): from 12 s (9 atoms, 75 k-points) to 32 s (18 atoms, 32 k-points) on 4 vCPUs (AMD EPYC), summing to 5.4 min.", "UppASD, classical Heisenberg Monte Carlo temperature scan with the model's ground state and spin waves (4 spins and 28 couplings per cell, supercells of some thousands of spins): 20 s on 16 vCPUs (AMD EPYC).", "Together these used 27 vCPU-minutes."]}}